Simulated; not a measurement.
{"formula": "SrMg5Ge2", "space_group": "Immm", "property": "Bader charges", "method": {"name": "r²SCAN, with Bader's analysis of the density", "program": "our DFT code", "known_error": "In our tests on over 100 crystals, our DFT code's and VASP's mean charges of an element differed by 0.01 e in the median, and by about 0.3 e at most, in perchlorates, where our DFT code's match a calculation with all the electrons."}, "notes": ["A Bader charge is not an oxidation state: in a salt it's usually smaller, and in an alloy it also counts how the atoms share the space.", "Our own script averages the atoms' charges, and gives any maximum of the density on a bond between two like atoms of a non-metal or metalloid to those atoms.", "Electrons between the atoms, as in an electride, count as an atom's unless the density has a maximum there."], "caution": "Some of these results are doubtful; see the notes after them.", "structure": {"cell": {"a": 4.325, "b": 8.112, "c": 10.666}, "sites": [["Sr", "2a", 0, 0, 0], ["Mg", "2d", 0.5, 0, 0.5], ["Mg", "8l", 0, 0.1841, 0.3485], ["Ge", "4j", 0.5, 0, 0.242]], "relaxed_in": "r²SCAN", "starting_structure": "a calculated one from the Alexandria database"}, "values": {"mean_charges_e": {"Sr": 1.34, "Mg": null, "Ge": -3.18}, "mean_basin_volumes_Å3": {"Sr": 22.2, "Mg": 10.9, "Ge": 49.4}, "electrons_outside_the_atoms_per_formula_unit": null}, "ground_state": {"method": "r²SCAN", "program": "our DFT code", "energy_above_hull_meV_per_atom": 43, "magnetic_order": "none"}, "notes_on_the_results": {"notes": ["The density has maxima away from the nuclei, whose 1.03 electrons per formula unit belong to no atom.", "Some are so faint that a small change of the density could remove them. Mg has +1.21 e with them and about +1.00 without, so its charge is not settled.", "The basins leave out 6% of the cell, where the density is under 0.001 electrons per bohr³ or belongs to no atom."]}, "run_times": {"this_property": ["Our DFT code, r²SCAN single point with Bader charges (8 atoms, 540 k-points): 23 s on 4 vCPUs (AMD EPYC)."]}}